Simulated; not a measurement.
{"formula": "Ba3As2P", "space_group": "P-62m", "property": "Seebeck coefficient against doping and temperature", "of": {"carriers": "electrons"}, "method": {"name": "Boltzmann equation at a constant relaxation time, on HSE06's bands with spin–orbit coupling, as our own script fitted them to its levels and r²SCAN's", "program": "The DFT code and BoltzTraP2 26.3.1", "known_error": "In our tests on 16 doped crystals with gaps under 1 eV in r²SCAN, it missed 66 measured coefficients by 20 μV/K in the median, and nine in ten by under 70."}, "notes": ["BoltzTraP2 interpolated the bands from 132 k-points that symmetry leaves distinct, and misses further points near the edges by about 2 meV.", "Each mass is that of one parabolic band with as many electrons and the same conductivity or Seebeck coefficient. Those are of the electrons alone, and count the undoped crystal's own among them.", "While one sign of carrier conducts, the coefficient depends on how the relaxation time changes with energy, and not on its length. The second set of values has scattering in proportion to the density of states, which in doped crystals missed measurements by more, nearly always falling short, and sometimes had the wrong sign.", "Doping only moves the Fermi level in the static crystal's bands, which is crude at 10²¹ per cm³. Phonon drag and polarons are left out, and whether the crystal can be so doped or so heated isn't calculated."], "caution": "Some of these results are doubtful; see the notes after them.", "values": {"net_doping_per_cm3": [1e+18, 1e+19, 1e+20, 1e+21], "seebeck_coefficient_microvolt_per_K": {"300 K": [-388, -200, -68, -24], "600 K": [-489, -294, -130, -46], "900 K": [-528, -358, -181, -68]}, "seebeck_coefficient_with_scattering_by_density_of_states_microvolt_per_K": {"300 K": [-333, -150, -30, 3], "600 K": [-423, -229, -67, 6], "900 K": [-464, -281, -103, 6]}, "seebeck_coefficient_by_axis_microvolt_per_K": {"a": {"300 K": [-382, -193, -57, -29], "600 K": [-470, -276, -104, -37], "900 K": [-474, -326, -144, -60]}, "c": {"300 K": [-390, -202, -71, -23], "600 K": [-493, -299, -136, -46], "900 K": [-540, -365, -188, -69]}}, "conductivity_over_relaxation_time_1e18_per_ohm_m_s": {"300 K": [0.1, 0.99, 8.8, 53], "600 K": [0.092, 0.91, 8.3, 51], "900 K": [0.095, 0.82, 7.6, 47]}, "conductivity_over_relaxation_time_by_axis_1e18_per_ohm_m_s": {"a": {"300 K": [0.031, 0.3, 2.4, 5.1], "600 K": [0.026, 0.26, 2.1, 5.5], "900 K": [0.024, 0.21, 1.7, 5.8]}, "c": {"300 K": [0.24, 2.4, 22, 150], "600 K": [0.22, 2.2, 21, 140], "900 K": [0.24, 2.1, 19, 130]}}, "undoped_seebeck_coefficient_microvolt_per_K": {"600 K": -642, "900 K": -506}, "undoped_seebeck_coefficient_with_scattering_by_density_of_states_microvolt_per_K": {"600 K": -760, "900 K": -531}, "undoped_seebeck_coefficient_by_axis_microvolt_per_K": {"a": {"600 K": -396, "900 K": -321}, "c": {"600 K": -711, "900 K": -550}}, "undoped_conductivity_over_relaxation_time_1e18_per_ohm_m_s": {"600 K": 0.00082, "900 K": 0.035}, "undoped_conductivity_over_relaxation_time_by_axis_1e18_per_ohm_m_s": {"a": {"600 K": 0.00027, "900 K": 0.0099}, "c": {"600 K": 0.0019, "900 K": 0.084}}, "undoped_carriers_of_each_sign_per_cm3": {"600 K": 7600000000000000.0, "900 K": 3.8e+17}, "fermi_level_above_the_conduction_band_bottom_eV": {"300 K": [-0.05, 0.02, 0.16, 0.48], "600 K": [-0.16, -0.04, 0.14, 0.47], "900 K": [-0.29, -0.12, 0.1, 0.45]}, "conductivity_mass_in_electron_masses": {"300 K": [0.28, 0.29, 0.32, 0.53], "600 K": [0.31, 0.31, 0.34, 0.55], "900 K": [0.34, 0.34, 0.37, 0.6]}, "seebeck_mass_in_electron_masses": {"300 K": [0.44, 0.45, 0.51, 0.78], "600 K": [0.48, 0.49, 0.54, 0.77], "900 K": [0.54, 0.54, 0.59, 0.78]}, "highest_power_factor_over_relaxation_time_1e10_W_per_m_K2_s": {"300 K": 4.5, "600 K": 15, "900 K": 28}, "doping_at_that_power_factor_per_cm3": {"300 K": 3e+19, "600 K": 2e+20, "900 K": 3e+20}, "seebeck_coefficient_at_that_power_factor_microvolt_per_K": {"300 K": -122, "600 K": -93, "900 K": -122}, "with_a_coefficient_of_at_least_100_microvolt_per_K": {"highest_power_factor_over_relaxation_time_1e10_W_per_m_K2_s": {"600 K": 15}, "doping_at_that_power_factor_per_cm3": {"600 K": 2e+20}, "seebeck_coefficient_at_that_power_factor_microvolt_per_K": {"600 K": -100}}, "gap_of_these_bands_eV": 0.91}, "structure": {"cell": {"a": 8.61, "c": 6.492}, "sites": [["Ba", "3f", 0.2983, 0, 0], ["Ba", "3g", 0.6453, 0, 0.5], ["As", "4h", "1/3", "2/3", 0.1951], ["P", "2e", 0, 0, 0.3267]], "relaxed_in": "r²SCAN+rVV10", "starting_structure": "a calculated one from the Open Quantum Materials Database"}, "ground_state": {"method": "r²SCAN+rVV10", "program": "dft", "energy_above_hull_meV_per_atom": 9, "magnetic_order": "none"}, "notes_on_the_results": {"notes": ["The bands are r²SCAN's, corrected by a fit to HSE06's own levels at 34 k-points. Near the edges the fit misses a point that is left out of it by about 3 meV, on average.", "The bands have a gap of 0.91 eV, against a gap of 0.58 eV in r²SCAN with spin–orbit coupling. HSE06 was made self-consistent on a thin k-mesh, which can widen a narrow gap by about 0.05 eV.", "Within 0.3 eV of their bottom, the conduction bands have minima at A (one valley). Valleys with a barrier of under 15 meV between them count as one.", "The undoped crystal's own electrons and holes change the coefficient by 10 μV/K or more up to 10¹⁸ per cm³ at 900 K, and the second set's often at heavier doping and lower temperature too. Those values hang on the gap, and on giving electrons and holes the same relaxation time.", "The undoped values hang on the gap, and the coefficient above all on the assumption that electrons and holes have the same relaxation time. At 600 K they hold only for a perfect crystal, since a real one's defects can outnumber so few carriers. At 300 K the gap is too wide for the sums to give them.", "The values without an axis are for grains of all orientations side by side. It can conduct under 5% as well in the plane of a and b as it does at best, so the coefficient there is of little use, and a few carriers of the other sign can set it.", "The highest power factor is sought among the dopings of 10¹⁷ to 10²¹ per cm³ that give the coefficient the carriers' own sign, and leave the Fermi level within 0.5 eV of the gap. At 600 K its coefficient is under 100 μV/K in size, so the carriers' own conduction of heat would leave a poor thermoelectric.", "The remaining notes are on the crystal's structure and ground state.", "At its size, the gap in r²SCAN+rVV10 is typically 20 to 40% too narrow, by our tests, and can be under half the real one."]}, "run_times": {"this_property": ["r²SCAN single point, 2 runs (12 atoms): 19 s (36 k-points) and 37 s (150 k-points) on 4 vCPUs (AMD EPYC).", "r²SCAN single point with band energies (12 atoms, 80 k-points, bands at 64 k-points): 19 s on 16 vCPUs (AMD EPYC).", "r²SCAN single point with band energies, 2 runs (12 atoms, 80 k-points): 16 s (bands at 6 k-points) and 18 s (bands at 13 k-points) on 4 vCPUs (AMD EPYC).", "r²SCAN+SOC single point with band energies, 8 runs (12 atoms, 80 k-points): from 14 s (bands at 4 k-points) to 78 s (bands at 76 k-points) on 16 vCPUs (AMD EPYC), summing to 4.2 min.", "Gaussian-process model of a hybrid's correction to the bands, 3 runs: 1 to 2 s each on 4 vCPUs (Intel Xeon), summing to 4 s.", "HSE06+SOC single point with band energies, 2 runs (12 atoms, 12 k-points, light settings): 4.2 min (bands at 12 k-points) and 6.3 min (bands at 18 k-points) on 32 vCPUs (AMD EPYC).", "BoltzTraP2, band interpolation and Boltzmann transport (12 atoms, 22 bands, 132 irreducible k-points): 9 s on 4 vCPUs (Intel Xeon).", "BoltzTraP2, band interpolation and search for valleys (12 atoms, 22 bands, 132 irreducible k-points): 6 s on 4 vCPUs (Intel Xeon).", "Together these used 6.9 vCPU-hours."]}}